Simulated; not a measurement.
{"formula": "Ca2SnVO6", "space_group": "P2_1/c", "property": "lattice thermal conductivity", "of": {"temperature_K": 600}, "method": {"name": "the phonons' Boltzmann equation with three-phonon, four-phonon and isotope scattering but none by spins, and wave-like tunnelling between branches, on forces from r²SCAN+U", "program": "The DFT code, phono3py 4.13 and FourPhonon 1.3, with our own scripts for the force constants", "known_error": "In our test of r²SCAN near 300 K on 7 crystals with such strongly damped phonons, it was typically a factor of 1.4 from the measured value, and mostly too low. None of those was a metal or a magnet, or held hydrogen."}, "notes": ["The crystal is taken as perfectly ordered, and any mixing of its elements on one kind of site, as in a solid solution, would usually lower the conductivity, and greatly if their masses differ widely.", "The conductivity is a mean over directions, for the perfect lattice as it is at 0 K, whether or not that survives to this temperature.", "The force constants were fitted to the forces in 70 randomly displaced supercells, with Born charges found by perturbation theory with PBEsol+U, on the crystal as relaxed in that, with a U of 2.4 eV on V.", "The forces are those of the ferromagnetic state that was calculated, at 0 K. Heat that the spins carry is left out, and so is their scattering of phonons. That scattering would lower the lattice's part, above all where the spins are disordered. In our test at 300 K, MnF₂, MnO and MnTe, and NiO and Fe₂O₃ with a U, came out at 0.7 to 1.4 times their measured conductivities, but Cr₂O₃ at 3.4 times.", "The strongest bonds set the cubic forces' share, which says little of a loosely held atom.", "The carriers' medians are weighted by the heat that each mode carries, and that of the free path needn't be the product of the other two. These medians follow whichever modes still carry the heat, so more scattering can raise them.", "Branches are counted from the lowest at each wavevector.", "The phonons' mesh has 315 wavevectors, and a listed mode's share of the heat is that of all its equivalent wavevectors together. The modes nearest Γ also stand for the longer waves that the mesh misses, so their shares, and those of the lowest frequencies, depend on the mesh.", "Tunnelling between branches is in the conductivity, and is left out of the shares of the heat and of the medians.", "An element's sites are numbered in the order in which the structure lists them.", "The heat capacity and the diffusivity too are the vibrations' alone.", "Wavevectors q are in the reciprocal axes of the conventional cell.", "The values leave out spin–orbit coupling.", "The remaining notes are on the crystal's structure and ground state.", "r²SCAN+U can choose the wrong magnetic order, or give one to a crystal that really has none.", "A U can give moments to a compound with one d electron that really has none, as it does the metal SrVO₃, and VO₂, whose ions really pair."], "caution": "Some of these results are doubtful; see the notes after them.", "structure": {"cell": {"a": 5.383, "b": 5.553, "c": 9.403, "beta": 124.38}, "sites": [["Ca", "4e", 0.262, 0.0508, 0.7504], ["Sn", "2a", 0, 0, 0], ["V", "2d", 0.5, 0, 0.5], ["O", "4e", 0.1638, 0.0303, 0.255], ["O", "4e", 0.2622, 0.6936, 0.0438], ["O", "4e", 0.3528, 0.2092, 0.0506]], "relaxed_in": "r²SCAN+U (U = 1 eV on V)", "starting_structure": "a calculated one from the Alexandria database"}, "values": {"conductivity_W_per_m_K": 3.4, "conductivity_by_axis_W_per_m_K": {"a": 3.4, "b": 3.2, "c": 3.6}, "principal_conductivities_W_per_m_K": [3.2, 3.4, 3.6], "isotopically_pure_conductivity_W_per_m_K": 3.4, "conductivity_in_100_nm_grains_W_per_m_K": 2.9, "conductivity_by_axis_within_one_100_nm_grain_W_per_m_K": {"a": 2.9, "b": 2.9, "c": 3.0}, "frequency_below_which_heat_is_carried_in_100_nm_grains_cm-1": {"50%": 92, "90%": 285}, "percent_of_heat_by_the_lowest_three_branches_in_100_nm_grains": 63, "lattice_thermal_diffusivity_mm2_per_s": 1.0, "isochoric_heat_capacity_MJ_per_m3_K": 3.34, "heat_carriers": {"median_free_path_nm": 13, "median_speed_km_per_s": 3.7, "median_lifetime_ps": 3.3, "percent_of_heat_capacity_that_carries_half_the_heat": 0.54}, "frequency_below_which_heat_is_carried_cm-1": {"50%": 87, "90%": 256}, "percent_of_heat_by_frequency_cm-1": {"0 to 50": 18, "50 to 100": 46, "100 to 150": 14, "150 to 200": 8, "200 to 250": 5, "250 to 300": 3, "300 to 350": 2, "350 to 400": 1, "over 400": 5}, "percent_of_heat_by_branch": {"1": 21, "2": 21, "3": 27, "4": 3, "5": 3, "6": 1, "7 to 60": 24}, "modes_that_carry_the_most_heat": [{"branch": 3, "at": "q = (1/9, 0, 0)", "equivalent_wavevectors": 2, "frequency_cm-1": 61, "speed_km_per_s": 7.2, "lifetime_ps": 11, "percent_of_heat": 4.4}, {"branch": 3, "at": "q = (1/9, 0, −1/5)", "equivalent_wavevectors": 2, "frequency_cm-1": 61, "speed_km_per_s": 7.5, "lifetime_ps": 8.8, "percent_of_heat": 3.8}, {"branch": 3, "at": "q = (0, 0, 1/5)", "equivalent_wavevectors": 2, "frequency_cm-1": 65, "speed_km_per_s": 7.4, "lifetime_ps": 6.9, "percent_of_heat": 3.0}, {"branch": 3, "at": "q = (0, 1/7, 0)", "equivalent_wavevectors": 2, "frequency_cm-1": 64, "speed_km_per_s": 7.2, "lifetime_ps": 6.3, "percent_of_heat": 3.0}, {"branch": 3, "at": "q = (0, 1/7, 1/5)", "equivalent_wavevectors": 4, "frequency_cm-1": 93, "speed_km_per_s": 7.1, "lifetime_ps": 3.9, "percent_of_heat": 2.9}, {"branch": 3, "at": "q = (1/9, 1/7, 0)", "equivalent_wavevectors": 4, "frequency_cm-1": 91, "speed_km_per_s": 7.1, "lifetime_ps": 3.5, "percent_of_heat": 2.5}, {"branch": 3, "at": "q = (1/9, 1/7, −1/5)", "equivalent_wavevectors": 4, "frequency_cm-1": 88, "speed_km_per_s": 7.0, "lifetime_ps": 3.6, "percent_of_heat": 2.5}, {"branch": 1, "at": "q = (0, 0, 1/5)", "equivalent_wavevectors": 2, "frequency_cm-1": 38, "speed_km_per_s": 4.2, "lifetime_ps": 16, "percent_of_heat": 2.2}], "heat_capacity_weighted_anharmonic_linewidth_percent_of_frequency": 4.6, "cubic_forces_at_classical_thermal_displacements_percent_of_harmonic": 23, "four_phonon_percent_of_heat_carrying_phonons_scattering": 8, "tunnelling_percent_of_conductivity": 27}, "ground_state": {"method": "r²SCAN+U", "program": "dft", "energy_above_hull_meV_per_atom": 28, "magnetic_order": "ferromagnetic"}, "notes_on_the_results": {"notes": ["The direction of the lowest principal value lies along b.", "The conductivity would be 7% higher without four-phonon scattering, and unchanged in the relaxation-time approximation.", "Our own correction for the longest sound waves, which phono3py's mesh samples poorly, gives 13% of the conductivity.", "The grains' walls are taken to scatter every phonon. The conductivity in grains includes 0.92 W/(m K) of tunnelling, which was calculated again with the walls' scattering added to the modes' widths. The values by axis within one grain include tunnelling.", "Tunnelling isn't calculated again for the mean values without four-phonon scattering and with one isotope of each element, but is held at 0.92 W/(m K).", "By the fitted force constants, the lowest optical mode at Γ is 119 cm⁻¹, with 45% of its kinetic energy on Sn, 26% on Ca and 25% on O (13% on O3); and the lowest mode of the waves that double the cell, at q = (0, 0, 1/2), is 85 cm⁻¹, moving the atoms mostly along a, with 38% of its kinetic energy on Sn, 27% on O (11% on O2), 24% on Ca and 10% on V. A mode can be low because its atoms are heavy, so these shares needn't show which atom is held most loosely.", "At 600 K its phonons are strongly damped. Heat then also shifts their frequencies, which is left out, and can change the value by a third or more.", "A separate calculation of its harmonic spectrum, by frozen waves, found no imaginary mode at its own wavevectors."]}, "run_times": {"this_property": ["Drawing of randomly displaced supercells: 2 s on 4 vCPUs (Intel Xeon).", "r²SCAN+U single point, 74 runs (spin-polarised): from 34 s (60 atoms, 9 k-points) to 6.5 min (100 atoms, 12 k-points) on 16 vCPUs (AMD EPYC), summing to 2.0 h.", "PBEsol+U single point, 4 runs (20 atoms, spin-polarised): from 9 s (24 k-points, light settings) to 18 s (36 k-points) on 4 vCPUs (AMD EPYC), summing to 53 s.", "PBEsol+U single point (20 atoms, 168 k-points, spin-polarised): 16 s on 16 vCPUs (AMD EPYC).", "PBEsol+U search for the lowest filling of the orbitals, 2 runs (20 atoms, 12 k-points, spin-polarised, light settings): 10 to 94 s each on 4 vCPUs (AMD EPYC).", "PBEsol+U relaxation (20 atoms, 36 k-points, spin-polarised, 7 steps): 20 s on 16 vCPUs (AMD EPYC).", "PBEsol+U single point with band energies, 3 runs (20 atoms, 168 k-points, spin-polarised): from 17 s (bands at 25 k-points) to 22 s (bands at 99 k-points) on 16 vCPUs (AMD EPYC), summing to 59 s.", "PBEsol+U DFPT permittivity and Born charges with their ground state (20 atoms, 96 k-points, further k-points of its own for the field's response, spin-polarised): 91 s on 16 vCPUs (AMD EPYC).", "phono3py and FourPhonon, phonon Boltzmann transport with three-phonon scattering and randomly sampled four-phonon processes, after a fit of force constants to given forces (20 atoms, 315 three-phonon q-points): 4.7 min on 16 vCPUs (AMD EPYC).", "Together these used 35 vCPU-hours."]}}